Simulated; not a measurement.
{"formula": "EuZn2Sb2", "space_group": "P-3m1", "property": "optical response and colour of a metal", "method": {"name": "r²SCAN+rVV10", "program": "dft", "known_error": "In our tests on 21 metals, its reflectance near 633 nm missed the measured one by 4 percentage points in the median, but by 19 to 28 in copper, TiN and AuAl₂, and in an earlier test by 38 in VN."}, "notes": ["The spectrum is that of independent particles, without local fields or spin–orbit coupling. The free electrons' damping isn't calculated, but taken as 0.1 eV. The transitions between bands are smeared by 0.1 eV, and their lifetimes, which would smooth peaks and dips, are left out.", "A reflectance is a flat surface's at normal incidence, and the colour is that of its mirror reflection in daylight. They and ε are means over polarisations. The film is free-standing and has that mean ε, and the sunlight is AM1.5G. The sphere is far smaller than the wavelength, and a value for a range is a mean over photon energy.", "These are the figures of the magnetic order that is given, and can change much with that order. The plasma energy and colour can be far off if the moments are false. r²SCAN+rVV10 misplaces the f levels of Eu, so the transitions from or to them are unreliable.", "The lowest plasmon is taken as the first energy at which ε₁ rises through zero with an ε₂ under 2, or under 5 if that zero is sharp. The strongest peak of energy loss can lie far higher. Over 8 eV ε₁ often grazes zero, so the plasmon can be many eV wide, and another zero could have counted. Its energy hasn't been tested against measurement.", "The remaining notes are on the crystal's structure and ground state.", "r²SCAN can make the volume of a compound of divalent Eu 5% too small."], "caution": "The crystal's structure or ground state is in some doubt; see the notes after the results.", "values": {"unscreened_plasma_energy_of_free_electrons_eV": 1.55, "least_unscreened_plasma_energy_over_polarisations_eV": 0.88, "polarisation_of_plasmon_and_onset": "across c", "lowest_plasmon_eV": 13.3, "interband_onset_eV": null, "reflectance_percent": {"450 nm": 45, "550 nm": 44, "633 nm": 43, "650 nm": 43}, "permittivity_at_633_nm": {"ε1": 19, "ε2": 11}, "interband_ε2": {"0.5 eV": 10, "0.75 eV": 7.9, "1 eV": 6.3, "1.25 eV": 4.3, "1.5 eV": 3.3, "2 eV": 11, "3 eV": 20, "5 eV": 9.8}, "colour_CIELAB": {"L*": 72, "a*": 0, "b*": -2, "C*": 2}, "sunlight_absorbed_by_an_opaque_piece_percent": 60, "daylight_through_a_10_nm_film_percent": 28, "width_of_hyperbolic_range_eV": 0.0, "absorption_of_a_small_sphere_in_water_um2_per_um3": {"400 to 700 nm": 6.9, "700 to 1350 nm": 2.2}, "mean_interband_ε2_from_800_to_2500_nm": 6.0}, "structure": {"cell": {"a": 4.486, "c": 7.425}, "sites": [["Eu", "1a", 0, 0, 0], ["Zn", "2d", "1/3", "2/3", 0.3622], ["Sb", "2d", "1/3", "2/3", 0.7348]], "relaxed_in": "r²SCAN+rVV10", "starting_structure": "a calculated one from the Materials Project"}, "ground_state": {"method": "r²SCAN+rVV10", "program": "dft", "energy_above_hull_meV_per_atom": 0, "magnetic_order": "ferromagnetic", "kind_of_order_is_decided_in_this_method": false}, "notes_on_the_results": {"notes": ["The free electrons' plasma energy is 1.55 eV (1.8 across c and 0.9 along c). The plasmon is given for light polarised across c, where the crystal conducts best. That polarisation's ε₁ first rises through zero at 0.43 eV, but with an ε₂ of 19 that is too damped to count as a plasmon. The lowest zero that is sharp, or has little loss, is the plasmon at 13.30 eV.", "Up to 8 eV, the mean ε₂ of the transitions between bands has a local peak of 22 at 3.2 eV. For light polarised across c, the ε₂ of the transitions between bands is already over 1 at 0.3 eV, the lowest energy that is looked at, so no onset is given. A clear window, in which it stays under 1 just above the plasmon, is looked for only where the plasmon lies under 5 eV.", "The absorption of a small sphere of it in water has no strong, clear peak between 0.5 and 5 eV, but rises to 54 μm² per μm³ by 5 eV. The sphere's plasmon needs ε₁ near −3.5 and a small ε₂.", "From 3.53 eV to 4.01 eV, ε₁ is negative for one polarisation and positive for another, and that is the widest of several such stretches. But to count as hyperbolic it has to be larger in size than ε₂ in both, and no such range is 0.05 eV wide. Within that stretch it comes nearest at 3.93 eV, where ε is −1.3 + 17i across c and 1.3 + 17i along c.", "The remaining notes are on the crystal's structure and ground state.", "Learned potentials relaxed some other structures of this formula and put them higher, and DFT didn't calculate them, so one may still be lower.", "The magnetic order is undecided, since the lowest states are too close to rank with confidence.", "r²SCAN puts europium's filled 4f states too high, which often closes a gap, and then makes its magnetic order unreliable. In that functional the crystal's electrons nearly fill whole bands, so the real one may well be a semiconductor.", "Spin–orbit coupling takes the ground state's density of states at the Fermi level from 0.12 to 0.18 per eV per atom.", "r²SCAN+rVV10 can choose the wrong magnetic order in a metal."]}, "run_times": {"this_property": ["r²SCAN+rVV10 single point with independent-particle optics (5 atoms, 900 k-points, 49 empty bands, spin-polarised): 3.8 min on 16 vCPUs (AMD EPYC)."]}}